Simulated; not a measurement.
{"formula": "ThInH", "space_group": "Cmcm", "property": "Bader charges", "method": {"name": "r²SCAN, with Bader's analysis of the density", "program": "our DFT code", "known_error": "In our tests on over 100 crystals, our DFT code's and VASP's mean charges of an element differed by 0.01 e in the median, and by about 0.3 e at most, in perchlorates, where our DFT code's match a calculation with all the electrons."}, "notes": ["A Bader charge is not an oxidation state: in a salt it's usually smaller, and in an alloy it also counts how the atoms share the space.", "Our own script averages the atoms' charges, and gives any maximum of the density on a bond between two like atoms of a non-metal or metalloid to those atoms.", "Electrons between the atoms, as in an electride, count as an atom's unless the density has a maximum there.", "The values leave out spin–orbit coupling."], "values": {"mean_charges_e": {"Th": 1.65, "In": -0.95, "H": -0.7}, "mean_basin_volumes_Å3": {"Th": 24.4, "In": 27.9, "H": 7.5}}, "structure": {"cell": {"a": 4.372, "b": 12.276, "c": 4.455}, "sites": [["Th", "4c", 0, 0.1579, 0.25], ["In", "4c", 0, 0.431, 0.25], ["H", "4c", 0, 0.7466, 0.25]], "relaxed_in": "r²SCAN", "starting_structure": "a calculated one from the Alexandria database"}, "ground_state": {"method": "r²SCAN", "program": "our DFT code", "energy_above_hull_meV_per_atom": 0, "magnetic_order": "none"}, "run_times": {"this_property": ["Our DFT code, r²SCAN single point with Bader charges (6 atoms, 756 k-points): 22 s on 4 vCPUs (Intel Xeon)."]}}